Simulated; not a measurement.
{"material": "amorphous SiO₂/largely crystalline HfO₂ with an oxide layer of 75% Ta and 25% Y", "family": "dipole layers between amorphous silica and largely crystalline hafnia", "design": {"dopant": "Ta", "codopant": "Y", "share": 25}, "added_cations_1e14_per_cm2": {"Ta": 5.44, "Y": 1.81}, "method": "Learned potentials made this structure. NEP89 quenched the two films, and PET-MAD relaxed them, and then, with every mass set to 25 u, melted the middle of the stack at 5000 K, held it at 3200 K for 4.5 ps, cooled it to 1400 K in 9 ps and then to 100 K, and relaxed it. r²SCAN at 500 eV (PAW, Γ point, dipole correction) then relaxed it for up to 12 steps, towards 0.12 eV/Å. Atoms tagged 0 stayed where the potentials put them, and those tagged 2 moved as one body. The undoped stacks' and crystalline oxides' values were calculated beforehand in the DFT code, with the same PAW files. A threshold shift is the vacuum step of a blank, which is the same stack with a layer of HfO₂, less this stack's.", "check_against_measurements": "This method missed its check: for six elements, differences between mean shifts were 0.32 V off, where 0.25 was allowed and predicting no change gives 0.44. That supports a large change's direction, and not its size. The other quantities are unchecked. Measured with Y alone, in other stacks: −0.14 V for 0.1 nm of its oxide, and −0.22 V for 0.7 nm (Zheng et al., IEEE Transactions on Electron Devices, 2022).", "limits": "There is no silicon channel, gate metal or fixed charge, and the layer was put at the interface by hand. The potentials have no explicit long-range electrostatics. PET-MAD's energies favour large dipoles more than r²SCAN's do, so it probably exaggerates differences between layers. The slab's free faces can set its gap. The melt's height is fixed by an assumed volume for each oxide, which the added thickness mostly repeats.", "note": "This is one small glass. Its step scatters from glass to glass by 0.6 to 1.2 V, depending on the layer, so only the mean of many is a prediction. A state's shares are as the DFT code divides it among the atoms, and another division would give other shares.", "zero_of_the_shifts": "The blank only adds HfO₂ to HfO₂, which should shift nothing, yet its vacuum step lies 0.26 ± 0.05 V from that of the stack with no layer, for an unknown cause. So the zero of these shifts is unsure by about that much, and those from the blank were mostly more negative than the measured ones. This layer's mean shift is negative from the blank and positive from the stack with no layer, so the calculation doesn't show which way it moves a threshold.", "threshold_shift_of_all_cells_V": {"mean": -0.207, "standard_error": 0.069, "cells": 126, "mean_from_the_stack_with_no_layer": 0.056}, "r2SCAN": {"vacuum_step_hafnia_less_silica_eV": -1.398, "slab_gap_eV": 4.025, "highest_filled_state_shares": {"O": 0.95, "Si": 0.0, "Hf": 0.04, "Y": 0.0, "Ta": 0.0}, "lowest_empty_state_shares": {"O": 0.35, "Si": 0.0, "Hf": 0.11, "Y": 0.0, "Ta": 0.54}, "threshold_shift_V": -0.305, "largest_force_left_eV_per_angstrom": 0.117, "dopants": {"Ta": {"effective_coordination_number": 4.69, "oxygen_bond_angstrom": 1.928, "share_of_its_oxygens_on_Si": 0.15, "share_of_its_oxygens_on_Hf": 0.69}, "Y": {"effective_coordination_number": 5.29, "oxygen_bond_angstrom": 2.266, "share_of_its_oxygens_on_Si": 0.08, "share_of_its_oxygens_on_Hf": 0.67}}, "Si_O_Si_bridges": 45, "oxygens_on_one_Si": 6, "O_O_bonds": 0}, "structure_from_the_learned_potentials": {"cell_angstrom": [10.5, 10.5, 30.0], "elements": "O O O O O Si Si Si Si O Si Si O O O O O O O O Si Si O O Si Si O O O O Si O O Si Si O O Si O O Si Si Si Si O Si O O O O O O Si Si O O O Si O O O O O Si O O O O O Si O O Hf O Hf Hf Hf Hf O O O O O O O O O O O Hf O O O O O O O O O O O O O O Hf Hf Hf O O O O O Hf Hf Hf O O O O O Hf Hf Hf Hf Hf Hf O Hf O Hf Hf O O O O O Hf Hf O O Hf O O O O O O Y O Ta O O O O Ta O Ta O O O Ta O Y O O O Ta O Ta O", "tags": "01101001111001001110010101100011110000111111101110000111000000000011100122111121112121122122212112121221121221212121121212212222112211112122211211111111111111111111111111", "positions_angstrom": [[1.5, 6.109, 8.766], [10.198, 1.162, 12.202], [8.942, 9.38, 11.819], [9.453, 1.032, 5.439], [10.083, 7.224, 12.85], [4.208, 8.184, 6.444], [9.647, 2.476, 6.234], [9.052, 5.983, 13.045], [10.262, 8.425, 11.778], [3.686, 9.224, 10.583], [7.301, 3.944, 9.666], [3.072, 6.487, 8.633], [7.533, 4.379, 8.136], [9.73, 4.717, 12.304], [8.498, 3.562, 5.821], [2.8, 2.696, 7.758], [2.34, 1.602, 10.092], [0.895, 3.63, 10.668], [5.611, 7.577, 11.36], [9.347, 2.106, 7.797], [7.524, 4.675, 6.549], [9.957, 4.324, 10.761], [7.769, 8.031, 7.878], [3.455, 3.747, 11.409], [6.704, 9.218, 7.908], [0.103, 6.8, 9.119], [7.682, 6.489, 12.393], [3.265, 4.152, 5.674], [8.193, 6.123, 6.165], [9.105, 8.671, 5.638], [2.166, 2.788, 11.204], [5.63, 2.828, 12.557], [9.181, 0.578, 9.913], [6.242, 1.86, 11.442], [9.963, 10.041, 5.951], [0.976, 9.902, 5.431], [5.645, 8.907, 6.723], [2.952, 1.328, 8.623], [5.339, 0.541, 11.279], [2.01, 2.058, 12.651], [6.311, 6.154, 11.644], [3.998, 7.76, 11.222], [8.938, 0.477, 11.489], [4.468, 3.963, 12.696], [9.753, 5.615, 9.799], [2.338, 2.895, 6.202], [7.646, 1.274, 11.987], [3.516, 6.635, 10.174], [6.664, 5.264, 10.347], [3.351, 7.867, 7.798], [0.69, 3.065, 6.07], [9.98, 10.101, 7.573], [4.397, 5.188, 6.312], [4.86, 10.18, 10.014], [5.953, 9.215, 9.331], [5.252, 5.373, 12.568], [5.934, 4.643, 6.109], [2.359, 10.478, 6.046], [3.961, 5.355, 7.881], [3.424, 9.337, 5.624], [2.252, 0.192, 7.679], [2.692, 1.472, 5.452], [4.458, 0.77, 8.887], [8.807, 7.499, 6.771], [10.143, 7.243, 7.634], [4.354, 6.725, 5.698], [0.122, 7.972, 10.251], [8.7, 3.427, 10.314], [6.359, 2.661, 10.014], [9.003, 0.622, 8.354], [7.481, 0.161, 7.925], [1.002, 9.324, 12.334], [3.907, 5.027, 24.14], [5.057, 3.276, 24.565], [7.913, 8.714, 20.439], [9.625, 6.88, 17.898], [2.714, 7.725, 17.456], [9.382, 0.769, 16.406], [10.307, 3.286, 24.569], [1.376, 10.191, 20.944], [1.515, 6.682, 20.964], [9.21, 3.176, 20.407], [2.615, 3.284, 24.515], [0.769, 4.465, 14.996], [5.378, 5.027, 22.751], [10.092, 9.675, 17.226], [3.874, 9.953, 20.364], [5.377, 8.529, 22.748], [10.304, 10.285, 24.564], [5.332, 10.469, 19.141], [7.862, 10.283, 24.514], [7.904, 8.533, 22.557], [5.378, 1.53, 22.746], [0.912, 6.964, 17.174], [2.613, 10.281, 24.511], [9.561, 8.242, 19.411], [3.306, 6.663, 15.748], [2.657, 1.536, 22.556], [4.246, 4.62, 20.19], [2.655, 8.534, 22.552], [6.669, 1.704, 18.603], [5.054, 10.28, 24.561], [5.052, 6.778, 24.563], [7.853, 7.494, 16.913], [3.719, 8.185, 14.53], [1.243, 10.286, 23.038], [2.59, 1.394, 20.438], [7.906, 5.032, 22.559], [10.303, 6.782, 24.565], [2.011, 4.567, 18.431], [7.861, 6.786, 24.514], [5.234, 1.493, 14.95], [6.496, 3.28, 23.039], [8.053, 1.563, 20.285], [1.246, 3.286, 23.04], [6.583, 10.409, 20.874], [7.163, 6.851, 20.846], [7.907, 1.535, 22.558], [4.882, 0.498, 17.169], [7.864, 3.283, 24.516], [2.543, 8.447, 20.461], [3.905, 8.529, 24.137], [9.156, 8.532, 24.142], [5.554, 3.512, 19.149], [6.492, 6.779, 23.04], [9.159, 5.032, 24.143], [2.611, 6.784, 24.507], [3.91, 1.529, 24.14], [9.72, 5.602, 19.481], [8.093, 4.989, 20.423], [6.494, 10.281, 23.039], [0.127, 8.534, 22.752], [1.7, 3.351, 20.787], [6.68, 3.201, 20.884], [7.077, 9.391, 18.684], [9.451, 4.892, 17.157], [9.159, 1.535, 24.143], [0.041, 10.198, 19.118], [0.129, 1.538, 22.752], [2.656, 5.029, 22.554], [1.241, 6.783, 23.036], [1.311, 1.372, 18.954], [4.295, 1.825, 19.562], [0.127, 5.034, 22.75], [8.725, 5.419, 14.518], [5.551, 8.598, 15.132], [2.998, 10.318, 13.946], [0.089, 3.293, 18.69], [4.939, 8.534, 17.846], [6.537, 8.784, 16.809], [10.407, 2.519, 16.539], [3.258, 6.908, 19.257], [9.166, 10.402, 20.66], [7.388, 0.039, 16.293], [2.495, 5.126, 20.16], [2.95, 9.309, 16.157], [9.593, 4.036, 15.574], [7.959, 2.581, 15.771], [9.244, 1.292, 18.496], [5.258, 3.349, 17.066], [1.147, 0.469, 13.251], [6.988, 4.807, 18.829], [2.733, 4.317, 15.851], [3.351, 7.629, 12.688], [2.585, 2.018, 16.007], [3.744, 3.976, 14.104], [3.63, 0.633, 15.623], [0.112, 0.46, 14.767], [6.296, 1.902, 16.454], [1.768, 9.032, 18.726]]}, "structure_after_r2SCAN": {"cell_angstrom": [10.5, 10.5, 30.0], "elements": "O O O O O Si Si Si Si O Si Si O O O O O O O O Si Si O O Si Si O O O O Si O O Si Si O O Si O O Si Si Si Si O Si O O O O O O Si Si O O O Si O O O O O Si O O O O O Si O O Hf O Hf Hf Hf Hf O O O O O O O O O O O Hf O O O O O O O O O O O O O O Hf Hf Hf O O O O O Hf Hf Hf O O O O O Hf Hf Hf Hf Hf Hf O Hf O Hf Hf O O O O O Hf Hf O O Hf O O O O O O Y O Ta O O O O Ta O Ta O O O Ta O Y O O O Ta O Ta O", "tags": "01101001111001001110010101100011110000111111101110000111000000000011100122111121112121122122212112121221121221212121121212212222112211112122211211111111111111111111111111", "positions_angstrom": [[1.5, 6.109, 8.766], [10.285, 1.092, 12.216], [9.014, 9.342, 11.833], [9.453, 1.032, 5.439], [10.138, 7.154, 12.829], [4.208, 8.184, 6.444], [9.647, 2.476, 6.234], [9.084, 5.944, 13.083], [10.339, 8.394, 11.809], [3.73, 9.222, 10.628], [7.383, 3.913, 9.666], [3.072, 6.487, 8.633], [7.533, 4.379, 8.136], [9.676, 4.654, 12.312], [8.498, 3.562, 5.821], [2.8, 2.696, 7.758], [2.337, 1.605, 10.092], [0.966, 3.682, 10.724], [5.677, 7.525, 11.302], [9.347, 2.106, 7.797], [7.524, 4.675, 6.549], [10.001, 4.326, 10.768], [7.769, 8.031, 7.878], [3.528, 3.699, 11.418], [6.704, 9.218, 7.908], [0.118, 6.819, 9.128], [7.683, 6.479, 12.524], [3.265, 4.152, 5.674], [8.193, 6.123, 6.165], [9.105, 8.671, 5.638], [2.212, 2.779, 11.221], [5.714, 2.803, 12.569], [9.219, 0.545, 9.911], [6.325, 1.836, 11.451], [9.963, 10.041, 5.951], [0.976, 9.902, 5.431], [5.645, 8.907, 6.723], [2.952, 1.328, 8.623], [5.402, 0.534, 11.27], [2.065, 2.042, 12.665], [6.374, 6.124, 11.674], [4.062, 7.748, 11.243], [9.014, 0.438, 11.494], [4.536, 3.922, 12.704], [9.779, 5.644, 9.845], [2.338, 2.895, 6.202], [7.724, 1.241, 11.997], [3.509, 6.654, 10.186], [6.807, 5.223, 10.412], [3.351, 7.867, 7.798], [0.69, 3.065, 6.07], [9.98, 10.101, 7.573], [4.397, 5.188, 6.312], [4.876, 10.184, 10.016], [5.955, 9.21, 9.327], [5.284, 5.345, 12.559], [5.934, 4.643, 6.109], [2.359, 10.478, 6.046], [3.961, 5.355, 7.881], [3.424, 9.337, 5.624], [2.252, 0.192, 7.679], [2.692, 1.472, 5.452], [4.458, 0.77, 8.887], [8.807, 7.499, 6.771], [10.143, 7.243, 7.634], [4.354, 6.725, 5.698], [0.2, 7.988, 10.265], [8.81, 3.386, 10.242], [6.445, 2.63, 10.021], [9.003, 0.622, 8.354], [7.481, 0.161, 7.925], [1.067, 9.262, 12.445], [4.031, 5.125, 24.263], [5.181, 3.374, 24.688], [8.052, 8.813, 20.553], [9.774, 6.973, 18.014], [2.874, 7.804, 17.575], [9.547, 0.843, 16.518], [10.431, 3.384, 24.692], [1.506, 10.279, 21.061], [1.651, 6.779, 21.084], [9.328, 3.273, 20.528], [2.739, 3.382, 24.639], [0.94, 4.539, 15.126], [5.501, 5.125, 22.874], [10.288, 9.78, 17.34], [4.012, 10.052, 20.5], [5.5, 8.627, 22.872], [10.427, 10.383, 24.687], [5.458, 10.557, 19.261], [7.986, 10.381, 24.638], [8.028, 8.631, 22.68], [5.502, 1.628, 22.869], [1.06, 7.065, 17.307], [2.736, 10.378, 24.635], [9.7, 8.34, 19.528], [3.472, 6.706, 15.862], [2.78, 1.634, 22.68], [4.384, 4.697, 20.299], [2.778, 8.632, 22.675], [6.804, 1.79, 18.707], [5.178, 10.377, 24.685], [5.176, 6.875, 24.687], [8.002, 7.598, 17.026], [3.872, 8.215, 14.621], [1.366, 10.384, 23.162], [2.732, 1.477, 20.563], [8.029, 5.13, 22.682], [10.427, 6.88, 24.688], [2.131, 4.659, 18.573], [7.984, 6.884, 24.638], [5.418, 1.526, 15.042], [6.62, 3.378, 23.162], [8.19, 1.652, 20.403], [1.37, 3.384, 23.164], [6.71, 10.507, 20.991], [7.3, 6.952, 20.963], [8.031, 1.633, 22.681], [5.055, 0.534, 17.252], [7.988, 3.381, 24.639], [2.691, 8.537, 20.579], [4.029, 8.626, 24.26], [9.279, 8.63, 24.266], [5.684, 3.592, 19.245], [6.616, 6.877, 23.163], [9.282, 5.13, 24.266], [2.735, 6.882, 24.631], [4.034, 1.627, 24.263], [9.831, 5.704, 19.604], [8.202, 5.086, 20.535], [6.617, 10.379, 23.162], [0.25, 8.632, 22.876], [1.83, 3.445, 20.918], [6.794, 3.288, 20.992], [7.213, 9.489, 18.805], [9.615, 5.0, 17.262], [9.283, 1.633, 24.267], [0.188, 10.292, 19.247], [0.252, 1.636, 22.876], [2.78, 5.127, 22.678], [1.364, 6.881, 23.159], [1.453, 1.47, 19.095], [4.417, 1.905, 19.647], [0.25, 5.131, 22.874], [8.868, 5.414, 14.588], [5.684, 8.67, 15.247], [3.107, 10.363, 14.026], [0.229, 3.382, 18.829], [5.087, 8.6, 17.982], [6.677, 8.877, 16.928], [10.573, 2.592, 16.671], [3.41, 7.003, 19.389], [9.303, 10.494, 20.794], [7.558, 0.108, 16.42], [2.633, 5.216, 20.291], [3.119, 9.349, 16.237], [9.762, 4.106, 15.702], [8.118, 2.652, 15.905], [9.385, 1.371, 18.623], [5.39, 3.41, 17.157], [1.236, 0.45, 13.297], [7.105, 4.903, 18.937], [2.93, 4.365, 15.913], [3.518, 7.657, 12.761], [2.785, 2.058, 16.142], [3.832, 3.93, 14.124], [3.802, 0.679, 15.688], [0.226, 0.528, 14.827], [6.454, 1.965, 16.569], [1.942, 9.132, 18.838]]}, "run_times": ["melt and quench of 2 cells with the learned potential PET-MAD, 64 runs (170 atoms): 2,291 to 6,774 s each on 4 vCPUs (AMD EPYC, Intel Xeon).", "r²SCAN relaxation, 128 runs (170 atoms): 118 to 1,296 s each on 16 vCPUs (AMD EPYC, Intel Xeon).", "HSE06 single point, 4 runs (170 atoms): 442 to 1,157 s each on 16 vCPUs (AMD EPYC)."]}